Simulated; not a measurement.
{"formula": "Zr3FeIr2ZnAl2", "space_group": "Amm2", "property": "altermagnetism and spin splitting", "method": {"name": "r²SCAN", "program": "dft", "known_error": "Its classing of a given order agreed with a second analysis for all 137 antiferromagnets in our tests, so it is as sure as the calculated order and structure."}, "notes": ["The values leave out spin–orbit coupling.", "The remaining notes are on the crystal's structure and ground state.", "r²SCAN puts the magnetic metals Cr, Fe and Co too low in energy beside many of their compounds, so one that has been made can seem unstable, most of all where that element is among its competing phases.", "r²SCAN can give a metal moments that are too large, or that the real one lacks, and can choose the wrong order."], "structure": {"cell": {"a": 3.259, "b": 12.687, "c": 7.327}, "sites": [["Zr", "2a", 0, 0, 0], ["Zr", "4d", 0, 0.1937, 0.4081], ["Fe", "2a", 0, 0, 0.6129], ["Ir", "4e", 0.5, 0.1695, 0.1023], ["Zn", "2b", 0.5, 0, 0.3371], ["Al", "4e", 0.5, 0.1332, 0.7396]], "relaxed_in": "r²SCAN", "starting_structure": "a calculated one from the Open Quantum Materials Database"}, "values": {"is_altermagnet": false, "largest_spin_moment_within_a_sphere_μB": 2.32}, "ground_state": {"method": "r²SCAN", "program": "dft", "energy_above_hull_meV_per_atom": 119, "magnetic_order": "antiferromagnetic"}, "notes_on_the_results": {"notes": ["In the calculated order, spins are opposed in all of the Fe–Fe pairs at 3.26 Å. The real crystal's pattern can be another.", "It isn't an altermagnet, since a translation takes one spin's atoms to the other's, which makes the two spins' bands the same at every k-point. None of the orders that were searched is one."]}}